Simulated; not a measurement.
{"step": "HCOOH* → CHOH* + O*", "covered_by": "hfac*, 3 in the cell, or 1.9 a nm²", "abbreviations": {"hfac": "hexafluoroacetylacetonate, C5HO2F6"}, "face": "Ir(111)", "about": "Part of a network of reactions for the thermal atomic layer deposition of Ir on itself. The slab was cut from the crystal at rev-vdW-DF2's lattice (a = 3.859 Å), and is 11.1 Å thick, with its lowest 67% of atoms held. In rev-vdW-DF2's tests of this slab with Cl, CO and an adatom, a finer k-mesh than the energies' moved an energy of adsorption by up to 0.02 eV (1.0%), a wider cell (where the site was the same) by 0.05 eV (2.3%), and more held layers by 0.06 eV (2.9%), where the percentages are of those energies' mean size.", "method": "Plane-wave PAW DFT in our DFT code. rev-vdW-DF2 made the structures and vibrations, from starts that learned potentials proposed, and r²SCAN+rVV10, optB88-vdW and RPBE are single points on those structures. optB88-vdW is close kin to rev-vdW-DF2, so their agreement shows little. RPBE has no dispersion, so it binds large fragments too weakly, to the slab and to each other. A star marks what is adsorbed. Energies are electronic, with no zero-point energy unless they say so. PET-MAD ran with D3 dispersion. The slab is Ir150, with its lowest 100 atoms held, in a cell of 1.61 nm² by 30 Å, with a dipole correction. Its k-mesh is 2×2 shifted for structures and 3×3 shifted for energies, which are extrapolated from a Gaussian smearing of 0.2 eV. Each energy had a search for lower electronic states. rev-vdW-DF2's also tested for a magnet, and the other methods have spin only where it found one. In a bond or a structure the slab's atoms are marked (s) and the layer's (l), and z is from the slab's highest atom under the layer alone. Atoms count as bonded within 1.22 times the sum of their covalent radii plus 0.1 Å, and hollows of different stacking aren't told apart. Wavenumbers are with the slab held still, so by the reduced mass the stretch of a bond to one of its atoms is too low, by up to about half where that atom is much the lighter. The layer is held still too, so the stretch of a heavy atom's bond to one of its light atoms can be several times too low. The layer's copies are spectators, and whatever the equation names is added to them. Every structure has that same count, which stay whole on the slab but are arranged anew, and its energy is taken against the layer alone, as its own search arranged it, which needn't be the lowest way. What is added can squeeze the spectators into the rest of a small cell, which can cost more than on a wide face at this coverage. Only a metal atom that is added, bare or in a complex, may bond to spectators, and not if one of its ligands is their like. Any other bond to one counts as another species, and so as another step. Whether such a layer would form, or last at a process's temperature, isn't tested here. Each reactant and product is at its lowest found, in a cell of its own with the whole layer.", "the_layer_alone_in_rev-vdW-DF2": {"copies_by_their_bonds": {"C to 1 Ir (×2); O to 1 Ir (×2)": 3}}, "search": "The learned potential PET-MAD began 18 scans and 40 guesses with the bonds half made, tried tops in 64 further arrangements of the spectators, and refined the lowest. DFT tried 2 of its lowest paths, and a lower one may exist. Moves between sites, of the spectators too, are taken to be faster than the step.", "known_errors": ["Against 15 barriers of small molecules on Ru, Rh, Ir and NiAl, derived from measurements (three are those of functionals that match molecular beams, one of them RPBE), the mean absolute error was 0.41 eV (46% of the mean size) in rev-vdW-DF2, 0.50 (55%) in r²SCAN+rVV10, 0.35 (39%) in optB88-vdW and 0.16 (18%) in RPBE. On average rev-vdW-DF2 put the 7 from the gas 0.56 eV (77%) too low, the 5 splittings on the surface 0.29 eV (31%) too low and the 3 recombinations 0.28 eV (22%) too high. In rev-vdW-DF2, 29 differences between them of over 0.2 eV (0.87 on average) were 58% off, and 86% had the right sign. So rev-vdW-DF2 missed our pass mark (0.2 eV and 25%, with differences under 50% off and 85% right in sign). RPBE met it. Trends between faces are barely tested. No measured case had a halogen, a precursor or a large ligand, or was on Mo or a silicide.", "That check is of clean faces. Among spectators only two values were checked, water's binding among O on Ru and CO's barrier to burning among O on Rh (with 0.44 of a layer, against the measured 0.5), and the mean absolute error was 0.18 eV (20% of the mean size) in rev-vdW-DF2, 0.33 (37%) in r²SCAN+rVV10, 0.18 (21%) in optB88-vdW and 0.27 (30%) in RPBE. These are too few for a pass.", "A lower arrangement may exist. A fragment that is no step's reactant has seldom had such a start.", "Of 161 random states and tops on covered faces, a search twice as long from another seed found one lower by over 0.1 eV for 29 (18%), by 1.12 eV at most, and only a higher one for 25. It found one for 1 of the 2 that had none.", "In 14 random cases with no spin in the narrower cells, VASP's r²SCAN+rVV10 gave the saddles' heights over their two ends within 0.008 eV of this program's on average (1.0% of their mean size), and 0.04 eV at worst."], "outcome": "The top is a saddle that was converged on DFT's forces, with a negative curvature along its mode. DFT relaxations from its two sides gave the structures before and after it. Those could stop at 0.05 eV/Å, so either may be a shelf and no true minimum.", "top_above_the_reactants_eV": {"covered": {"rev-vdW-DF2": 0.93, "r²SCAN+rVV10": 0.89, "optB88-vdW": 1.0, "RPBE": 1.56, "range": "0.67 eV, 61% of their mean size (0.11 eV without RPBE)"}, "clean": {"rev-vdW-DF2": 0.9, "r²SCAN+rVV10": 0.94, "optB88-vdW": 0.92, "RPBE": 1.16}}, "top_above_the_free_molecule_eV": {"covered": {"rev-vdW-DF2": 0.18, "r²SCAN+rVV10": -0.12, "optB88-vdW": 0.15, "RPBE": 1.68, "range": "1.80 eV, 338% of their mean size (0.30 eV without RPBE)", "signs": "differ"}, "clean": {"rev-vdW-DF2": 0.16, "r²SCAN+rVV10": -0.02, "optB88-vdW": 0.17, "RPBE": 1.1}}, "top_above_the_products_eV": {"covered": {"rev-vdW-DF2": 0.7, "r²SCAN+rVV10": 0.81, "optB88-vdW": 0.7, "RPBE": 0.67, "range": "0.14 eV, 19% of their mean size (0.11 eV without RPBE)"}, "clean": {"rev-vdW-DF2": 0.76, "r²SCAN+rVV10": 0.84, "optB88-vdW": 0.76, "RPBE": 0.84}}, "reaction_energy_eV": {"covered": {"rev-vdW-DF2": 0.23, "r²SCAN+rVV10": 0.07, "optB88-vdW": 0.3, "RPBE": 0.89, "range": "0.82 eV, 220% of their mean size (0.23 eV without RPBE)", "signs": "agree"}, "clean": {"rev-vdW-DF2": 0.15, "r²SCAN+rVV10": 0.1, "optB88-vdW": 0.16, "RPBE": 0.32}}, "rise_of_the_top_from_the_clean_face_eV": {"rev-vdW-DF2": 0.02, "r²SCAN+rVV10": -0.1, "optB88-vdW": -0.02, "RPBE": 0.58, "range": "0.68 eV, 378% of their mean size (0.12 eV without RPBE)", "signs": "differ, but only by RPBE's"}, "rates": {"about": "By transition-state theory, at kT/h over the highest in free energy of the top and the two sides, with no tunnelling, diffusion or count of equivalent paths. Where two fragments meet, a constant is per site, and is to be multiplied by both coverages. The adsorbate's atoms vibrate harmonically on a rigid slab, with imaginary modes and those under 50 cm⁻¹ raised to that, which understates the entropy of what is loosely bound. They leave out the layer's own vibrations and the entropy of its arrangements.", "°C": [200, 300, 400], "forward": {"rev-vdW-DF2_zero_point_change_to_the_top_eV": -0.03, "rev-vdW-DF2_prefactor_over_the_top_at_300_°C_per_s": "3.3e+11", "log10_rate_constant_per_s": {"rev-vdW-DF2": [2.0, 3.7, 4.8], "r²SCAN+rVV10": [2.4, 4.0, 5.1], "optB88-vdW": [1.3, 3.1, 4.3], "RPBE": [-4.7, -1.9, 0.1], "range": [7.1, 5.9, 5.0], "range_without_RPBE": [1.1, 0.9, 0.8]}}, "backward": {"rev-vdW-DF2_zero_point_change_to_the_top_eV": -0.01, "rev-vdW-DF2_prefactor_over_the_top_at_300_°C_per_s": "5.7e+12", "log10_rate_constant_per_s": {"rev-vdW-DF2": [5.4, 6.7, 7.6], "r²SCAN+rVV10": [4.2, 5.7, 6.8], "optB88-vdW": [5.4, 6.7, 7.6], "RPBE": [5.7, 6.9, 7.8], "range": [1.5, 1.2, 1.0], "range_without_RPBE": [1.2, 1.0, 0.8]}}, "from_the_gas": {"about": "Of an ideal gas that is trapped at every collision, and then either leaves or takes this step, on 15 sites a nm². It assumes a free way to where the path begins, which may be a ready hole in the layer, so the real chance may be orders of magnitude lower.", "collisions_per_site_and_s_at_10_Pa": [12000.0, 11000.0, 10000.0], "log10_chance_per_collision_if_the_way_in_is_free": {"rev-vdW-DF2": [-7.2, -6.8, -6.5], "r²SCAN+rVV10": [-4.0, -4.1, -4.2], "optB88-vdW": [-6.9, -6.5, -6.2], "RPBE": [-23.2, -20.0, -17.7], "range": [19.2, 15.9, 13.5], "range_without_RPBE": [3.2, 2.7, 2.3]}}}, "in_rev-vdW-DF2": {"apart": {"HCOOH*": "O to 1 Ir", "CHOH*": "C to 1 Ir", "O*": "O to 3 Ir"}, "along_the_path": {"before": {"eV_against_the_top_on_the_structures_mesh": -0.33, "parting_O1–C2_Å": 1.44, "bonded": "O to 2 Ir; C to 1 Ir"}, "top": {"eV_against_the_top_on_the_structures_mesh": 0.0, "parting_O1–C2_Å": 1.97, "bonded": "O to 2 Ir; C to 1 Ir"}, "after": {"eV_against_the_top_on_the_structures_mesh": -0.77, "parting_O1–C2_Å": 3.14, "bonded": "O to 3 Ir; C to 1 Ir"}}, "at_the_top": {"bonds_to_the_slab_Å": {"O1–Ir(s)": [2.05, 2.05], "C2–Ir(s)": [2.03]}, "own_bonds_Å": {"C2–H3": 1.1, "C2–O4": 1.3, "O4–H5": 1.01}, "bader_charge_e": -0.42, "bader_charges_e": {"O1": -0.73, "C2": 0.7, "H3": 0.1, "O4": -1.12, "H5": 0.63}, "work_function_eV": {"the_layer_alone": 6.14, "with_it": 6.08}, "wavenumbers_cm-1": "333i 137 196 277 324 381 506 579 817 1017 1247 1310 1377 2852 3003", "to_the_nearest_spectators_Å": ["H5–O(l) 1.60", "C2–F(l) 3.12", "O1–O(l) 3.51"], "structure_Å": "O1 0.00 0.00 1.48; C2 -0.03 1.91 1.98; H3 -1.01 1.78 2.44; O4 0.90 2.08 2.87; H5 1.82 2.28 2.51; Ir(s) -1.34 0.07 -0.07; Ir(s) 1.35 0.02 -0.06; Ir(s) 0.02 2.44 0.02; O(l) 3.25 2.60 1.85; F(l) -1.37 4.61 2.78; O(l) -2.77 -2.10 2.00"}}, "notes": ["Some of the clean face's values are from a cell of another width.", "In RPBE the reactant lies above the free molecule at this structure, so barriers and rates from that state mean little there."], "doubts": ["The barrier to getting through the layer from the gas has no estimate here, and may be what limits this step."], "run_times": ["a search for a fragment's layers with the learned potential PET-MAD (234 atoms): 5,997 s on 16 vCPUs (AMD EPYC).", "anneals by molecular dynamics, and relaxations with a learned potential, and not DFT (192 atoms): 169 s on one shared H100.", "relaxations with a learned potential, and not DFT (192 atoms): 3 s on one shared H100.", "rev-vdW-DF2 relaxation of a slab in our DFT code, 4 runs (192 atoms): 476 to 725 s each on 16 vCPUs (AMD EPYC).", "a run of our DFT code that needed more memory, 3 runs (192 to 197 atoms): 412 to 481 s each on 16 vCPUs (AMD EPYC, Intel Xeon).", "a run of our DFT code that needed more memory (192 atoms): 1,212 s on 32 vCPUs (AMD EPYC).", "rev-vdW-DF2 single point on a slab in our DFT code, with a search for lower electronic states (192 atoms): 1,584 s on 60 vCPUs (Intel Xeon).", "a search for a fragment's poses with the learned potential PET-MAD (155 atoms): 1,364 s on 16 vCPUs (AMD EPYC).", "a search for a step's saddles with the learned potential PET-MAD, 2 runs (155 to 197 atoms): 1,878 to 2,360 s each on 16 vCPUs (AMD EPYC, Intel Xeon).", "a search for a fragment's poses among spectators with the learned potential PET-MAD (197 atoms): 1,610 s on 16 vCPUs (Intel Xeon).", "rev-vdW-DF2 search for a saddle and its ends in our DFT code, with the learned potential PET-MAD choosing the steps (197 atoms): 1,875 s on 16 vCPUs (AMD EPYC).", "rev-vdW-DF2 single point on a slab in our DFT code, with a search for lower electronic states, 2 runs (192 to 197 atoms): 769 to 1,171 s each on 32 vCPUs (AMD EPYC).", "r²SCAN+rVV10 single point on a slab in our DFT code, with a search for lower electronic states, 2 runs (192 to 197 atoms): 989 to 1,039 s each on 16 vCPUs (AMD EPYC, Intel Xeon).", "optB88-vdW single point on a slab in our DFT code, with a search for lower electronic states, 2 runs (192 to 197 atoms): 357 to 436 s each on 16 vCPUs (AMD EPYC, Intel Xeon).", "RPBE single point on a slab in our DFT code, with a search for lower electronic states, 2 runs (192 to 197 atoms): 304 to 548 s each on 16 vCPUs (AMD EPYC, Intel Xeon).", "rev-vdW-DF2 single point on a slab in our DFT code, with a search for lower electronic states (192 atoms): 203 s on 16 vCPUs (AMD EPYC).", "rev-vdW-DF2 force constants of an adsorbate by finite differences in our DFT code (197 atoms): 1,859 s on 16 vCPUs (AMD EPYC)."]}